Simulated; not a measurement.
{"formula": "C8H10N4NiO6", "space_group": "P2_1/c", "property": "orbital make-up of the electronic states", "method": {"name": "r²SCAN+rVV10, with Löwdin's projections of the states", "program": "our DFT code", "known_error": "In our tests on 61 crystals, our DFT code and VASP agreed within 0.05 eV on a centre and 1 point on a share nine times in ten, but another choice of orbitals often changes a share by 10 to 60% of itself, and typically moves a centre by 0.1 eV, or by 0.3 for an early metal's d and 0.7 for a metal's p."}, "notes": ["Our DFT code projects the states on free atoms' orbitals, made orthogonal by Löwdin's method, and our own script averages over energy, so counts and shares are approximate.", "A shell's centre is the mean energy of the middle 80% of its filled states, over all its element's atoms, and its marks are the means around their 10% and 90% points. Its count includes its share of the bonds, so a formally empty shell has one too.", "Energies are from the valence-band top, and states are counted down to −12 eV. A shell may have gaps between its marks, so its centre is a mean and needn't be a level. Weight in a distant band can pull a mark far out, and the centre too.", "The shares of the highest filled and the lowest empty state are means over any states that are degenerate with them. Those within 0.3 eV can differ, since a flatter band nearby can outweigh that state.", "The rest of the states lies in shells that aren't named, such as most elements' outer s, or in no orbital, as between the atoms. Most metals' empty p shells aren't projected on, so their neighbours' counts and shares take in part of that weight.", "The remaining notes are on the crystal's structure and ground state.", "Without a U, the gap in r²SCAN+rVV10 of a compound with moments on an open d shell can be several times too narrow.", "r²SCAN+rVV10 can choose the wrong magnetic order, or give one to a crystal that really has none."], "caution": "Some of these results are doubtful; see the notes after them.", "values": {"filled_shells": {"Ni 3d": {"electrons_per_atom": 8.3, "centre_eV": -1.26, "lower_mark_eV": -4.3, "upper_mark_eV": -0.2}, "C 2p": {"electrons_per_atom": 2.4, "centre_eV": -5.97, "lower_mark_eV": -10.8, "upper_mark_eV": -1.1}, "O 2p": {"electrons_per_atom": 4.8, "centre_eV": -4.25, "lower_mark_eV": -8.3, "upper_mark_eV": -1.6}, "N 2p": {"electrons_per_atom": 3.6, "centre_eV": -5.83, "lower_mark_eV": -10.9, "upper_mark_eV": -2.3}, "H 1s": {"electrons_per_atom": 0.5, "centre_eV": -7.92, "lower_mark_eV": -10.8, "upper_mark_eV": -5.4}}, "shares_within_0.3_eV_of_the_valence_band_top_percent": {"Ni 3d": 66, "O 2p": 15, "N 2p": 11, "C 2p": 2, "the rest": 5}, "shares_within_0.3_eV_of_the_conduction_band_bottom_percent": {"C 2p": 41, "Ni 3d": 27, "O 2p": 18, "N 2p": 8, "H 1s": 1, "the rest": 5}, "shares_of_the_highest_filled_state_percent": {"Ni 3d": 46, "O 2p": 24, "N 2p": 18, "C 2p": 2, "H 1s": 1, "the rest": 9}, "shares_of_the_lowest_empty_state_percent": {"Ni 3d": 81, "O 2p": 11, "C 2p": 2, "H 1s": 1, "N 2p": 1, "the rest": 4}}, "structure": {"cell": {"a": 6.392, "b": 12.253, "c": 6.97, "beta": 97.65}, "sites": [["Ni", "2a", 0, 0, 0], ["C", "4e", 0.0272, 0.2314, 0.982], ["C", "4e", 0.1849, 0.7039, 0.6139], ["C", "4e", 0.3518, 0.7358, 0.2029], ["C", "4e", 0.4346, 0.5898, 0.7096], ["O", "4e", 0.0875, 0.1703, 0.5014], ["O", "4e", 0.1049, 0.5134, 0.2294], ["O", "4e", 0.143, 0.1514, 0.0432], ["N", "4e", 0.2405, 0.5951, 0.6198], ["N", "4e", 0.4935, 0.1908, 0.7384], ["H", "4e", 0.027, 0.5715, 0.1512], ["H", "4e", 0.0799, 0.0545, 0.6565], ["H", "4e", 0.3696, 0.6498, 0.2304], ["H", "4e", 0.3493, 0.2067, 0.6602], ["H", "4e", 0.4695, 0.0178, 0.7637]], "relaxed_in": "r²SCAN+rVV10", "starting_structure": "a measured one from the Crystallography Open Database"}, "ground_state": {"method": "r²SCAN+rVV10", "program": "our DFT code", "energy_above_hull_meV_per_atom": 123, "magnetic_order": "antiferromagnetic", "kind_of_order_is_decided_in_this_method": false}, "notes_on_the_results": {"notes": ["What a shell has below the lowest energy that is counted, as in the 2s bands of N, O and F, is left out, so its count can be short. That limit may run through a band here, so the marks and centres of C 2p, N 2p and H 1s may depend on it.", "The remaining notes are on the crystal's structure and ground state.", "Its volume ends 6% smaller than in the measured structure from which it began. The calculation leaves out thermal and zero-point expansion.", "The magnetic order is undecided, since the lowest states are too close to rank with confidence.", "The gap depends on the order: in r²SCAN+rVV10 and on the same k-points, another state, with a net moment of 2.0 μB per formula unit, has a gap that is 0.10 eV narrower."]}, "run_times": {"this_property": ["Our DFT code, r²SCAN+rVV10 single point with density of states (58 atoms, 48 k-points, 360-point k-mesh for the density of states, spin-polarised): 18 min on 16 vCPUs (Intel Xeon)."]}}